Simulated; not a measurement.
{"formula": "Ge3VCl9", "space_group": "Cc", "property": "orbital make-up of the electronic states", "method": {"name": "r²SCAN+U+rVV10 (U = 1 eV on V), with Löwdin's projections of the states", "program": "our DFT code", "known_error": "In our tests on eleven compounds of Cr to Ni, VASP's U, which acts on other orbitals than our DFT code's, gave the d states 1 to 9 points more of the valence edge, in one made the lowest empty state another band's, and moved the d states' centre up by up to 0.4 eV and the anion's p down by up to 0.6 in the five where those were compared, while another choice of orbitals often changes a share by 10 to 60% of itself."}, "notes": ["Our DFT code projects the states on free atoms' orbitals, made orthogonal by Löwdin's method, and our own script averages over energy, so counts and shares are approximate.", "A shell's centre is the mean energy of the middle 80% of its filled states, over all its element's atoms, and its marks are the means around their 10% and 90% points. Its count includes its share of the bonds, so a formally empty shell has one too.", "Energies are from the valence-band top, and states are counted down to −17 eV. A shell may have gaps between its marks, so its centre is a mean and needn't be a level. Weight in a distant band can pull a mark far out, and the centre too.", "The U lowers the filled states of the shell that it acts on and raises the empty ones, so these figures depend on its size.", "The shares of the highest filled and the lowest empty state are means over any states that are degenerate with them. Those within 0.3 eV can differ, since a flatter band nearby can outweigh that state.", "The rest of the states lies in shells that aren't named, such as most elements' outer s, or in no orbital, as between the atoms. Most metals' empty p shells aren't projected on, so their neighbours' counts and shares take in part of that weight.", "The remaining notes are on the crystal's structure and ground state.", "In our tests on five chlorides and bromides, the gap in r²SCAN with a U was up to 1.5 eV too narrow.", "r²SCAN+U+rVV10 can choose the wrong magnetic order, or give one to a crystal that really has none."], "caution": "The crystal's structure or ground state is in some doubt; see the notes after the results.", "values": {"filled_shells": {"Ge 4s": {"electrons_per_atom": 1.9, "centre_eV": -5.86, "lower_mark_eV": -10.5, "upper_mark_eV": -0.7}, "Ge 4p": {"electrons_per_atom": 1.6, "centre_eV": null, "lower_mark_eV": null, "upper_mark_eV": -1.1}, "V 3d": {"electrons_per_atom": 3.4, "centre_eV": -2.11, "lower_mark_eV": -5.3, "upper_mark_eV": -0.2}, "Cl 3p": {"electrons_per_atom": 5.4, "centre_eV": -2.85, "lower_mark_eV": -4.9, "upper_mark_eV": -1.3}}, "shares_within_0.3_eV_of_the_valence_band_top_percent": {"V 3d": 46, "Cl 3p": 41, "Ge 4s": 7, "Ge 4p": 4, "the rest": 1}, "shares_within_0.3_eV_of_the_conduction_band_bottom_percent": {"V 3d": 81, "Cl 3p": 17, "Ge 4p": 1, "the rest": 1}, "shares_of_the_highest_filled_state_percent": {"Cl 3p": 48, "V 3d": 29, "Ge 4s": 17, "Ge 4p": 6, "the rest": 1}, "shares_of_the_lowest_empty_state_percent": {"V 3d": 82, "Cl 3p": 15, "Ge 4p": 1, "the rest": 1}, "other_spins_edge_below_the_valence_band_top_eV": 0.36, "other_spins_edge_above_the_conduction_band_bottom_eV": 1.23, "top_and_bottom_have_opposite_spins": false}, "structure": {"cell": {"a": 20.607, "b": 6.783, "c": 10.894, "beta": 115.48}, "sites": [["Ge", "4a", 0, 0.1101, 0], ["Ge", "4a", 0.2162, 0.0982, 0.2046], ["Ge", "4a", 0.2388, 0.3849, 0.9038], ["V", "4a", 0.412, 0.2376, 0.1559], ["Cl", "4a", 0.0125, 0.0525, 0.796], ["Cl", "4a", 0.1261, 0.1362, 0.6173], ["Cl", "4a", 0.161, 0.3452, 0.0117], ["Cl", "4a", 0.1615, 0.2625, 0.3212], ["Cl", "4a", 0.3022, 0.0654, 0.0118], ["Cl", "4a", 0.3318, 0.4629, 0.5956], ["Cl", "4a", 0.3887, 0.2099, 0.35], ["Cl", "4a", 0.4305, 0.3118, 0.9569], ["Cl", "4a", 0.4798, -0.0335, 0.2041]], "relaxed_in": "r²SCAN+U+rVV10 (U = 1 eV on V)", "starting_structure": "a calculated one from the Alexandria database"}, "ground_state": {"method": "r²SCAN+U+rVV10", "program": "our DFT code", "energy_above_hull_meV_per_atom": 71, "magnetic_order": "ferromagnetic", "kind_of_order_is_decided_in_this_method": false}, "notes_on_the_results": {"notes": ["Part of Ge 4p lies far down, among the s bands, which pull its lower mark down to −15.3 eV, and can pull its centre too, which comes out at −4.93 eV, so neither is given as a value.", "The remaining notes are on the crystal's structure and ground state.", "The magnetic order is undecided, since the lowest states are too close to rank with confidence.", "The electrons with a U may settle in several states, and this is the lowest that a search found in this cell."]}, "run_times": {"this_property": ["Our DFT code, r²SCAN+U+rVV10 single point with density of states (26 atoms, 48 k-points, 486-point k-mesh for the density of states, spin-polarised): 12 min on 16 vCPUs (Intel Xeon)."]}}